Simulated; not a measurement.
{"formula": "LiAg2PS4", "space_group": "I-42m", "property": "point defect", "of": {"defect": "N on S's site"}, "method": {"name": "HSE06 supercell at one k-point, with the atoms held where r²SCAN left them after a search in PBEsol, and corrected for its size", "program": "VASP 6.6.1, with our DFT code for the band gap and the permittivities, and pydefect 0.10.1 for the correction"}, "notes": ["Charges from +1 to −1 were calculated, in a supercell of 48 atoms whose images lie 10.4 Å apart. There, at one mean-value k-point, away from Γ, VASP relaxed eight defect structures with PBEsol, and then, with r²SCAN, the best at each charge that the defect held. A relaxation stops, often at its first step in the second functional, once it is predicted to gain under 4 meV more in the first or 8 meV in the second, and that gain is counted. One that runs out of steps may have up to 50 meV left. The size correction (after Kumagai and Oba) uses a static permittivity of 8.2 to 8.6 by axis.", "Only the nearest neighbours are listed, so longer bonds may be left out.", "The remaining notes are on the crystal's structure and ground state.", "r²SCAN puts Cu's and Ag's filled d levels too high, so such a compound's gap is typically 0.6 to 1.1 eV too narrow, and can close."], "caution": "Some of these results are doubtful; see the notes after them.", "values": {"host_band_gap_eV": 2.76, "stable_charges": [0, -1], "transition_levels": [{"charges": "0/-1", "above_valence_band_eV": null, "below_conduction_band_eV": null}]}, "structure": {"cell": {"a": 5.605, "c": 10.832}, "sites": [["Li", "2a", 0, 0, 0], ["Ag", "4d", 0, 0.5, 0.25], ["P", "2b", 0, 0, 0.5], ["S", "8i", 0.2147, 0.2147, 0.393]], "relaxed_in": "r²SCAN", "starting_structure": "a calculated one from the Open Quantum Materials Database"}, "ground_state": {"method": "r²SCAN", "program": "our DFT code", "energy_above_hull_meV_per_atom": 22, "magnetic_order": "none"}, "notes_on_the_results": {"notes": ["VASP then ran HSE06 on three of the defect's structures and on the perfect cell, with the atoms held. Those are the states that were stable in r²SCAN or might become so, and the hybrid hasn't tested any other charge. The valence-band top is the perfect cell's highest level, moved by r²SCAN's step from its k-point to the true top, and the gap of 2.8 eV is HSE06's by our DFT code.", "A carrier that is widely spread in r²SCAN isn't shown to be localised in the hybrid. In so small a cell its exchange with itself and the size correction then make its level too deep, so that isn't settled. In our tests such acceptors came out 0.15 to 0.35 eV deeper than measured.", "As the Fermi level rises through the gap, the defect's charge goes from 0 to −1. (0/−1) isn't settled, and came out 0.46 eV above the valence-band top and 2.30 eV below the conduction-band bottom. No positive state was found to be stable in the gap (though the crossing (+1/0) lies only 0.10 eV inside the valence band).", "Counting from the valence-band top, the study from r²SCAN's energies, in the same gap, has (+1/0) not settled; (0/−1) not settled. Not all of that study's levels are settled.", "At a charge of −1, it has 1 P at 1.57 Å, 1 Li at 1.97 Å and 2 Ag at 2.23 Å, where S had 1 P at 2.06 Å, 2 Ag at 2.53 Å and 1 Li at 2.54 Å, and lies 0.3 Å off the site, and one Li atom has moved 0.7 Å towards the defect's site. At a charge of 0, with one unpaired electron and 43% of the atoms' spin on one N and two Ag, it has 1 P at 1.58 Å, 1 Li at 2.01 Å and 2 Ag at 2.19 Å, where S had 1 P at 2.06 Å, 2 Ag at 2.53 Å and 1 Li at 2.54 Å, and lies 0.3 Å off the site.", "At a charge of 0 the structure wasn't relaxed in the hybrid, and may spread the hole too far in so polar a crystal, so its level may be deeper.", "HSE06 often makes so wide a gap too narrow, by a few tenths of an eV or, in the widest, by over 2 eV, so levels may lie further from one edge or both than is given, and one just inside the true gap may be missed."], "on_the_method": {"known_error": "Only two deep acceptors' levels were checked, which were 0.06 and 0.13 eV deeper than measured."}}, "run_times": {"this_property": ["Our DFT code, r²SCAN single point (8 atoms, 75 k-points): 4 s on 4 vCPUs (AMD EPYC).", "Our DFT code, HSE06 single point with band energies (8 atoms, 75 k-points, bands at 3 k-points): 31 s on 16 vCPUs (AMD EPYC).", "Our DFT code, r²SCAN single point with band energies (8 atoms, 5×5×5 k-mesh, bands at 4 k-points): 5 s on 4 vCPUs (AMD EPYC).", "Our DFT code, r²SCAN DFPT Γ-point phonons, permittivity and Born charges with their ground state (8 atoms, 5×5×5 k-mesh, further k-points of its own for the field's response): 17 s on 16 vCPUs (AMD EPYC).", "pydefect, finite-size charge corrections, 13 runs: 1 to 3 s each on 4 vCPUs (AMD EPYC), summing to 29 s.", "Its runs, timed or not, include those on the perfect crystal, and the semilocal search for the defect's structures."]}}